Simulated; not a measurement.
{"formula": "Ba2OsO5", "space_group": "Pnma", "property": "magnetic ground state among collinear orders", "method": {"name": "r²SCAN", "program": "dft", "known_error": "On insulators without a U in our tests, it told rightly whether a magnet has a net moment or is an antiferromagnet in 124 of 135, missed measured ordered moments by 0.4 μB on average, and gave an order to 9 of 22 that really have none. Its competing phases and elements may have used any of our builds. Put on one zero, their energies agreed within 0.13 meV per atom in nine of ten, but about one magnetic run in fifty ended in another state."}, "notes": ["The moments are spins alone, and a site's is that within a sphere whose radius is about 0.4 of its atom's shortest bond. That holds only a third to three quarters of a 4d or 5d ion's spin.", "A label such as O1 counts that element's sites, in the structure's order.", "The values with spin–orbit coupling rest on a further run, with no atom moved and the spins started along c. All the others leave it out.", "The magnetic orders were compared without spin–orbit coupling, which is strong on Os, and can change which is lowest."], "caution": "Some of these results are doubtful; see the notes after them.", "structure": {"cell": {"a": 7.374, "b": 5.618, "c": 11.616}, "sites": [["Ba", "4c", 0.0102, 0.25, 0.2169], ["Ba", "4c", 0.3418, 0.25, 0.9189], ["Os", "4c", 0.3353, 0.25, 0.5633], ["O", "4a", 0, 0, 0], ["O", "4c", 0.2083, 0.25, 0.4128], ["O", "4c", 0.4798, 0.25, 0.6977], ["O", "8d", 0.1867, 0.0092, 0.6169]], "relaxed_in": "r²SCAN", "starting_structure": "a calculated one from the Alexandria database"}, "values": {"magnetic_order": "antiferromagnetic", "kind_of_order_is_decided_in_this_method": true, "net_moment_μB_per_formula_unit": 0.0, "site_moments_μB": {"Os": [0.7, -0.7], "O1": [0.07, -0.07, 0.0], "O2": [0.11, -0.11], "O3": [0.16, -0.16], "O4": [0.15, -0.15, 0.06, -0.06]}, "with_spin_orbit": {"sizes_of_spin_moments_μB": {"Os": 0.65, "O": {"from": 0.0, "to": 0.15}}}, "without_it_on_the_same_k_points": {"sizes_of_spin_moments_μB": {"Os": 0.7, "O": {"from": 0.0, "to": 0.16}}}, "list_of_orders": [{"order": "the ground state's order (spins opposed in half of the Os–Os pairs at 4.03 Å, all at 5.65 Å and half at 5.67 Å)", "energy_meV_per_magnetic_atom": -13.2}, {"order": "spins opposed in half of the Os–Os pairs at 4.03 Å, all at 5.65 Å and none at 5.67 Å", "energy_meV_per_magnetic_atom": -11.4}, {"order": "spins opposed in half of the Os–Os pairs at 4.03 Å, all at 5.65 Å and all at 5.67 Å", "energy_meV_per_magnetic_atom": -9.2}, {"order": "spins opposed in none of the Os–Os pairs at 4.03 Å, none at 5.65 Å and half at 5.67 Å", "energy_meV_per_magnetic_atom": -1.9}, {"order": "parallel spins", "energy_meV_per_magnetic_atom": 0}, {"order": "spins opposed in all of the Os–Os pairs at 4.03 Å, none at 5.65 Å and none at 5.67 Å", "energy_meV_per_magnetic_atom": 18.3}]}, "ground_state": {"method": "r²SCAN", "program": "dft", "energy_above_hull_meV_per_atom": 0}, "notes_on_the_results": {"notes": ["By their coarse meshes of k-points, the list's energies can be several meV off.", "Spins are opposed in half of the Os–Os pairs at 3.99 Å and in all at 5.62 Å. The pairs that O bridges at over 140° are Os–O–Os at 3.99 Å (180°), half opposed.", "This is the lowest state found from 11 collinear starts. The list's distances and energies, per Os, are from rougher runs with fewer k-points, on the structure relaxed from parallel spins. With the two compared states relaxed and with the full k-points, this state lies 37 meV per Os below parallel spins. The list leaves out further states, from +0.3 up.", "In its magnetic order, a distortion strains the crystal by up to 0.2% and shifts atoms by up to 0.05 Å, which is averaged out in the structure that is given. Before that averaging, Os has 6 O at 1.83 to 2.02 Å.", "Without a U, the gap in r²SCAN of a compound with moments on an open d shell can be several times too narrow."]}}